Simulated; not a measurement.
{"formula": "C24H22FeN4O2", "space_group": "P-1", "property": "effective masses", "method": {"name": "r²SCAN+rVV10 without spin–orbit coupling or phonons, as the bare bands' conductivity masses, averaged over each edge's carriers at 300 K", "program": "The DFT code and BoltzTraP2 26.3.1"}, "notes": ["A carrier's mass is the harmonic mean over directions.", "The distance to the next band is the least at one k-point, among the states within 0.1 eV of the edge.", "A density-of-states mass gives the effective density of states at 300 K, and can lie under the conductivity mass where a band isn't parabolic.", "Values are capped at 50 mₑ. A heavier mass is only rough, and the interpolation's noise can make it far too light.", "Coordinates of k are in the reciprocal axes of the conventional cell.", "The remaining notes are on the crystal's structure and ground state.", "In a crystal of molecules, the gap in r²SCAN+rVV10 was typically 35 to 45% narrower than by G₀W₀ in our tests."], "caution": "Some of these results are doubtful; see the notes after them.", "structure": {"cell": {"a": 6.317, "b": 7.755, "c": 9.729, "alpha": 84.7, "beta": 88.94, "gamma": 85.15}, "sites": [["N", "2i", 0.0527, 0.8865, 0.3684], ["N", "2i", 0.2757, 0.3377, 0.6846], ["H", "2i", 0.0621, 0.1785, 0.6731], ["H", "2i", 0.0661, 0.6618, 0.1273], ["H", "2i", 0.0853, 0.6948, 0.5296], ["H", "2i", 0.1769, 0.4731, 0.3478], ["H", "2i", 0.181, 0.5396, 0.803], ["H", "2i", 0.2337, 0.269, 0.0686], ["H", "2i", 0.2528, 0.8654, 0.5385], ["H", "2i", 0.3216, 0.0052, 0.7967], ["H", "2i", 0.4069, 0.8312, 0.0442], ["H", "2i", 0.4004, 0.1494, 0.5617], ["H", "2i", 0.475, 0.3254, 0.2222], ["Fe", "1a", 0, 0, 0], ["C", "2i", 0.005, 0.8908, 0.819], ["C", "2i", 0.0763, 0.2243, 0.0726], ["C", "2i", 0.0823, 0.739, 0.0302], ["C", "2i", 0.1253, 0.0286, 0.2984], ["C", "2i", 0.1868, 0.7813, 0.4693], ["C", "2i", 0.2159, 0.924, 0.8562], ["C", "2i", 0.2626, 0.8298, 0.9863], ["C", "2i", 0.3122, 0.4802, 0.7453], ["C", "2i", 0.3297, 0.5281, 0.3378], ["C", "2i", 0.3628, 0.6788, 0.3985], ["C", "2i", 0.435, 0.2619, 0.6136], ["C", "2i", 0.4948, 0.4464, 0.2654], ["O", "2i", 0.2908, 0.0897, 0.3289]], "relaxed_in": "r²SCAN+rVV10", "starting_structure": "a measured one from the Crystallography Open Database"}, "values": {"electron_mass_mₑ": 4.1, "electron_masses_by_direction_mₑ": {"at 8° from [1−1−1]": 1.8, "at 8° from [1−11]": 7.0, "at 15° from [110]": 29}, "electron_density_of_states_mass_mₑ": 5.3, "effective_density_of_conduction_states_at_300_K_per_cm3": 3.1e+20, "conduction_bottom_at": "zone-boundary point k = (0, 0.5, 0)", "distance_to_the_next_conduction_band_eV": 0.1, "hole_mass_mₑ": "over 50", "hole_masses_by_direction_mₑ": {"along a": "over 50", "at 2° from c": "over 50", "normal to the ac plane": "over 50"}, "hole_density_of_states_mass_mₑ": 20, "effective_density_of_valence_states_at_300_K_per_cm3": 2.3e+21, "valence_top_at": "zone-boundary point k = (0, 0, 0.5)", "distance_to_the_next_valence_band_eV": 0.06}, "ground_state": {"method": "r²SCAN+rVV10", "program": "dft", "energy_above_hull_meV_per_atom": 198, "magnetic_order": "none"}, "notes_on_the_results": {"notes": ["Holes, whose edge lies at the zone-boundary point k = (0, 0, 0.5): 100 mₑ along a, 150 at 2° from c and 1700 normal to the ac plane, with a harmonic mean of 180. Their density-of-states mass, with all bands and valleys, is 20.2 mₑ. At the edge's own wavevector, the next band lies 0.08 eV lower. Among the states within 0.1 eV of the edge, that vertical distance falls to about 0.06 eV.", "HSE06 puts the conduction bottom at zone-boundary point k = (0.5, 0.5, 0.5), so the electrons' masses may differ from these.", "The remaining notes are on the crystal's structure and ground state.", "Its volume ends 5% smaller than in the measured structure from which it began. The calculation leaves out thermal and zero-point expansion."], "on_the_method": {"known_error": "We have no test on crystals of molecules or on bands as narrow as its electrons' and holes', whose masses depend strongly on the functional, and whose real carriers often hop as small polarons."}}, "run_times": {"this_property": ["r²SCAN+rVV10 single point with band energies, 5 runs (53 atoms, 24 k-points): from 16 s (bands at 270 k-points) to 37 s (bands at 320 k-points) on 16 vCPUs (AMD EPYC), summing to 2.2 min.", "BoltzTraP2, band interpolation and Boltzmann transport (53 atoms, 7 bands, 599 irreducible k-points): 8 s on 4 vCPUs (AMD EPYC).", "Together these used 36 vCPU-minutes."]}}